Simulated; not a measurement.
{"formula": "NaSrAs", "space_group": "P-62m", "property": "lattice thermal conductivity", "of": {"temperature_K": 600}, "method": {"name": "the phonons' Boltzmann equation with three-phonon, four-phonon and isotope scattering, and wave-like tunnelling between branches, on forces from r²SCAN+rVV10", "program": "The DFT code, phono3py 4.13 and FourPhonon 1.3, with our own scripts for the force constants", "known_error": "In our test of r²SCAN near 300 K on 44 crystals that are bonded in three dimensions, it lay typically 13% above single crystals' measured values and 50% above polycrystals', and one in ten was off by a factor of 2."}, "notes": ["The conductivity is a mean over directions, for the perfect lattice as it is at 0 K, whether or not that survives to this temperature.", "The force constants were fitted to the forces in 100 randomly displaced supercells, with Born charges found by perturbation theory with r²SCAN.", "The strongest bonds set the cubic forces' share, which says little of a loosely held atom.", "The carriers' medians are weighted by the heat that each mode carries, and that of the free path needn't be the product of the other two. These medians follow whichever modes still carry the heat, so more scattering can raise them.", "Branches are counted from the lowest at each wavevector.", "The phonons' mesh has 1,053 wavevectors, and a listed mode's share of the heat is that of all its equivalent wavevectors together. The modes nearest Γ also stand for the longer waves that the mesh misses, so their shares, and those of the lowest frequencies, depend on the mesh.", "Tunnelling between branches is in the conductivity, and is left out of the shares of the heat and of the medians.", "An element's sites are numbered in the order in which the structure lists them.", "Wavevectors q are in the reciprocal axes of the conventional cell.", "The remaining notes are on the crystal's structure and ground state.", "The gap in r²SCAN+rVV10 is typically 20 to 30% too narrow, by our tests."], "structure": {"cell": {"a": 7.79, "c": 4.57}, "sites": [["Na", "3f", 0.2416, 0, 0], ["Sr", "3g", 0.5842, 0, 0.5], ["As", "1b", 0, 0, 0.5], ["As", "2c", "1/3", "2/3", 0]], "relaxed_in": "r²SCAN+rVV10", "starting_structure": "a measured one from the Crystallography Open Database"}, "values": {"conductivity_W_per_m_K": 1.4, "conductivity_by_axis_W_per_m_K": {"a": 1.3, "b": 1.3, "c": 1.6}, "isotopically_pure_conductivity_W_per_m_K": 1.4, "conductivity_in_100_nm_grains_W_per_m_K": 1.2, "conductivity_by_axis_within_one_100_nm_grain_W_per_m_K": {"a": 1.1, "b": 1.1, "c": 1.4}, "frequency_below_which_heat_is_carried_in_100_nm_grains_cm-1": {"50%": 60, "90%": 119}, "percent_of_heat_by_the_lowest_three_branches_in_100_nm_grains": 71, "lattice_thermal_diffusivity_mm2_per_s": 0.9, "isochoric_heat_capacity_MJ_per_m3_K": 1.54, "heat_carriers": {"median_free_path_nm": 10, "median_speed_km_per_s": 2.4, "median_lifetime_ps": 4.3, "percent_of_heat_capacity_that_carries_half_the_heat": 1.5}, "frequency_below_which_heat_is_carried_cm-1": {"50%": 55, "90%": 113}, "percent_of_heat_by_frequency_cm-1": {"0 to 20": 7, "20 to 40": 25, "40 to 60": 25, "60 to 80": 19, "80 to 100": 10, "100 to 120": 6, "120 to 140": 4, "over 140": 4}, "percent_of_heat_by_branch": {"1": 26, "2": 22, "3": 27, "4": 3, "5": 2, "6": 2, "7 to 27": 18}, "modes_that_carry_the_most_heat": [{"branch": 3, "at": "q = (1/9, 0, 0)", "equivalent_wavevectors": 6, "frequency_cm-1": 24, "speed_km_per_s": 4.3, "lifetime_ps": 15, "percent_of_heat": 4.0}, {"branch": 1, "at": "q = (1/9, 0, 1/13)", "equivalent_wavevectors": 12, "frequency_cm-1": 21, "speed_km_per_s": 2.6, "lifetime_ps": 22, "percent_of_heat": 3.9}, {"branch": 1, "at": "q = (1/9, 0, 0)", "equivalent_wavevectors": 6, "frequency_cm-1": 14, "speed_km_per_s": 2.6, "lifetime_ps": 34, "percent_of_heat": 3.3}, {"branch": 3, "at": "q = (1/9, 0, 1/13)", "equivalent_wavevectors": 12, "frequency_cm-1": 36, "speed_km_per_s": 4.5, "lifetime_ps": 6.2, "percent_of_heat": 3.2}, {"branch": 3, "at": "q = (1/9, 0, 2/13)", "equivalent_wavevectors": 12, "frequency_cm-1": 57, "speed_km_per_s": 4.2, "lifetime_ps": 6.2, "percent_of_heat": 2.3}, {"branch": 3, "at": "q = (0, 0, 1/13)", "equivalent_wavevectors": 2, "frequency_cm-1": 26, "speed_km_per_s": 4.6, "lifetime_ps": 18, "percent_of_heat": 2.1}, {"branch": 2, "at": "q = (1/9, 0, 1/13)", "equivalent_wavevectors": 12, "frequency_cm-1": 22, "speed_km_per_s": 2.7, "lifetime_ps": 10, "percent_of_heat": 2.0}, {"branch": 2, "at": "q = (1/9, 0, 0)", "equivalent_wavevectors": 6, "frequency_cm-1": 16, "speed_km_per_s": 2.9, "lifetime_ps": 16, "percent_of_heat": 1.9}], "heat_capacity_weighted_anharmonic_linewidth_percent_of_frequency": 3.0, "cubic_forces_at_classical_thermal_displacements_percent_of_harmonic": 25, "four_phonon_percent_of_heat_carrying_phonons_scattering": 14, "tunnelling_percent_of_conductivity": 14}, "ground_state": {"method": "r²SCAN+rVV10", "program": "dft", "energy_above_hull_meV_per_atom": 0, "magnetic_order": "none"}, "notes_on_the_results": {"notes": ["The conductivity would be 18% higher without four-phonon scattering, and unchanged in the relaxation-time approximation.", "Our own correction for the longest sound waves, which phono3py's mesh samples poorly, gives 8% of the conductivity.", "The grains' walls are taken to scatter every phonon. The conductivity in grains includes 0.19 W/(m K) of tunnelling, which was calculated again with the walls' scattering added to the modes' widths. The values by axis within one grain include tunnelling.", "Tunnelling isn't calculated again for the mean values without four-phonon scattering and with one isotope of each element, but is held at 0.19 W/(m K).", "By the fitted force constants, the lowest optical mode at Γ is 90 cm⁻¹, moving the atoms mostly perpendicular to c, with 96% of its kinetic energy on Sr; and the lowest mode of the waves that double the cell, at M, is 54 cm⁻¹, moving the atoms mostly perpendicular to c, with 64% of its kinetic energy on Sr and 30% on As (22% on As2). A mode can be low because its atoms are heavy, so these shares needn't show which atom is held most loosely.", "A separate calculation of its harmonic spectrum, by frozen waves, found no imaginary mode at its own wavevectors."]}, "run_times": {"this_property": ["Drawing of randomly displaced supercells: 1 s on 4 vCPUs (Intel Xeon).", "r²SCAN+rVV10 single point, 100 runs: from 7 s (27 atoms, 12 k-points) to 21 s (45 atoms, 12 k-points) on 16 vCPUs (AMD EPYC), summing to 21 min.", "r²SCAN+rVV10 single point, 4 runs (27 atoms, 2×2×2 k-mesh): 21 to 23 s each on 4 vCPUs (AMD EPYC), summing to 89 s.", "r²SCAN DFPT permittivity and Born charges with their ground state (9 atoms, 112 k-points, 360-point k-mesh for the density and further k-points of its own for the field's response): 48 s on 16 vCPUs (AMD EPYC).", "phono3py and FourPhonon, phonon Boltzmann transport with three-phonon scattering and randomly sampled four-phonon processes, after a fit of force constants to given forces (9 atoms, 1,053 three-phonon q-points): 4.5 min on 16 vCPUs (AMD EPYC).", "Together these used 7.2 vCPU-hours."]}}